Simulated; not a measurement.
{"formula": "V2MnCo9", "space_group": "P4/mmm", "property": "electric field gradients and quadrupole couplings", "method": {"name": "r²SCAN", "program": "dft", "known_error": "In our tests on 74 crystals, none a known magnet or with a U, 83 quadrupole couplings lay typically 10% from the measured ones, but small ones can be far off, and in four salts with nearly degenerate d orbitals Fe's Mössbauer splittings were mostly 1.6 to 3 times too large."}, "notes": ["The gradients are for atoms at rest. Vzz is the tensor's principal value of largest size. A coupling is the size of eQVzz/h, for the isotope's tabulated quadrupole moment Q (Stone, IAEA, INDC(NDS)-0833, 2021). A site's number counts its element's sites in the structure's order.", "The gradients are those of the magnetic state, whose order, uneven filling of the orbitals or slight distortion can give a site a gradient or an asymmetry that the structure's symmetry forbids. Where it makes a site's atoms differ, the largest is given. An NQR line leaves out the hyperfine field of that order, which would split it.", "The remaining notes are on the crystal's structure and ground state.", "r²SCAN puts the magnetic metals Cr, Fe and Co too low in energy beside many of their compounds, so one that has been made can seem unstable, most of all where that element is among its competing phases.", "r²SCAN can give a metal moments that are too large, or that the real one lacks, and can choose the wrong order."], "caution": "Some of these results are doubtful; see the notes after them.", "structure": {"cell": {"a": 3.542, "c": 10.718}, "sites": [["V", "2g", 0, 0, 0.3353], ["Mn", "1a", 0, 0, 0], ["Co", "1c", 0.5, 0.5, 0], ["Co", "2e", 0, 0.5, 0.5], ["Co", "2h", 0.5, 0.5, 0.3372], ["Co", "4i", 0, 0.5, 0.1727]], "relaxed_in": "r²SCAN", "starting_structure": "a calculated one from the Alexandria database"}, "values": {"sites": {"V": {"Vzz_1e21_V_per_m2": -0.22, "asymmetry": 0.0, "Vzz_axis": "along c", "isotope": "51V", "quadrupole_coupling_size_MHz": 0.273, "highest_NQR_line_MHz": 0.058}, "Mn": {"Vzz_1e21_V_per_m2": 0.71, "asymmetry": 0.0, "isotope": "55Mn", "quadrupole_coupling_size_MHz": 5.64, "highest_NQR_line_MHz": 1.69}, "Co1": {"Vzz_1e21_V_per_m2": 3.85, "asymmetry": 0.0, "isotope": "59Co", "quadrupole_coupling_size_MHz": 39.1, "highest_NQR_line_MHz": 8.37}, "Co2": {"Vzz_1e21_V_per_m2": -1.23, "asymmetry": 0.56, "isotope": "59Co", "quadrupole_coupling_size_MHz": 12.5, "highest_NQR_line_MHz": 2.58}, "Co3": {"Vzz_1e21_V_per_m2": -0.99, "asymmetry": 0.0, "isotope": "59Co", "quadrupole_coupling_size_MHz": 10.0, "highest_NQR_line_MHz": 2.15}, "Co4": {"Vzz_1e21_V_per_m2": 1.44, "asymmetry": 0.44, "isotope": "59Co", "quadrupole_coupling_size_MHz": 14.7, "highest_NQR_line_MHz": 3.08}}}, "ground_state": {"method": "r²SCAN", "program": "dft", "energy_above_hull_meV_per_atom": 91, "magnetic_order": "ferrimagnetic"}, "notes_on_the_results": {"notes": ["By Löwdin's projections, V's d orbitals hold 3.96 electrons, and dxy + dx²−y² − (dxz + dyz)/2 − dz² is −0.01, with z along the axis of Vzz. These counts move charge from anions to cations, so they compare only between sites with like neighbours, and to about 0.03 electron. A positive imbalance makes Vzz more positive, but uneven p orbitals, which aren't counted, often outweigh it.", "At Mn, Co1, Co2, Co3 and Co4, a coarser mesh of k-points may change the gradient by up to a quarter, or by 0.04 × 10²¹ V/m² where it is small."]}, "run_times": {"this_property": ["r²SCAN single point with electric field gradients, 2 runs (12 atoms, spin-polarised): 1.8 min (726 k-points) and 1.9 min (1,296 k-points) on 16 vCPUs (Intel Xeon).", "r²SCAN single point (12 atoms, 726 k-points, spin-polarised): 72 s on 16 vCPUs (Intel Xeon).", "Together these used 79 vCPU-minutes."]}}